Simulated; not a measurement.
{"formula": "Am2O2I", "space_group": "C2/m", "property": "electric field gradients and quadrupole couplings", "method": {"name": "r²SCAN", "program": "dft", "known_error": "In our tests on 74 crystals, none a known magnet or with a U, 83 quadrupole couplings lay typically 10% from the measured ones, but small ones can be far off, and in four salts with nearly degenerate d orbitals Fe's Mössbauer splittings were mostly 1.6 to 3 times too large."}, "notes": ["The gradients are for atoms at rest. Vzz is the tensor's principal value of largest size. A coupling is the size of eQVzz/h, for the isotope's tabulated quadrupole moment Q (Stone, IAEA, INDC(NDS)-0833, 2021). A site's number counts its element's sites in the structure's order.", "Spin–orbit coupling is left out, which can move the gradients at and beside Am and I. In our tests it moved some heavy elements' by next to nothing, and Bi's in Bi₂Se₃ by over half.", "The gradients are those of the magnetic state, whose order, uneven filling of the orbitals or slight distortion can give a site a gradient or an asymmetry that the structure's symmetry forbids. Where it makes a site's atoms differ, the largest is given. An NQR line leaves out the hyperfine field of that order, which would split it.", "The remaining notes are on the crystal's structure and ground state.", "Nearly all the compounds of Am from which the hull is built are copies of like elements' compounds, so a missing competing phase is likelier than usual.", "A partly filled 5f shell has several states in r²SCAN, and a calculation can end in one that is up to 0.1 eV per atom above the lowest, with another gap and another ranking of the magnetic orders. In our tests, r²SCAN's volumes for metals with moments on americium ran from 4 to 15% too large. In our tests against measurement, r²SCAN bound trivalent americium too weakly, by about 0.8 eV for each Am atom, and tetravalent by 0.4. So it can make americium divalent where it really isn't.", "The ground state's moments on americium are the spins alone, without the orbital moments that spin–orbit coupling brings. In trivalent americium, the usual kind, the orbital moment cancels the spin, so americium may really have no moment.", "DFT can miss strong correlation in the 5f bands of americium, so the real states at the Fermi level may be quite different.", "Without a U, r²SCAN can turn an insulating oxide or halide with moments into a metal.", "r²SCAN can give a metal moments that are too large, or that the real one lacks, and can choose the wrong order."], "caution": "Some of these results are doubtful; see the notes after them.", "structure": {"cell": {"a": 12.848, "b": 4.035, "c": 9.898, "beta": 118.47}, "sites": [["Am", "4i", 0.0191, 0, 0.2825], ["Am", "4i", 0.3411, 0, 0.9403], ["O", "4i", 0.1558, 0, 0.9388], ["O", "4i", 0.4674, 0, 0.8305], ["I", "4i", 0.3274, 0, 0.3773]], "relaxed_in": "r²SCAN", "starting_structure": "a guess, made by putting other elements into another crystal's structure, with its cell estimated from like compounds, by learned potentials and a fit to DFT's volumes"}, "values": {"sites": {"Am1": {"Vzz_1e21_V_per_m2": null}, "Am2": {"Vzz_1e21_V_per_m2": null}, "O1": {"Vzz_1e21_V_per_m2": -0.81, "asymmetry": 0.64, "isotope": "17O", "quadrupole_coupling_size_MHz": 0.499, "highest_NQR_line_MHz": 0.14}, "O2": {"Vzz_1e21_V_per_m2": -0.49, "asymmetry": 0.58, "isotope": "17O", "quadrupole_coupling_size_MHz": 0.305, "highest_NQR_line_MHz": 0.086}, "I": {"Vzz_1e21_V_per_m2": 6.7, "asymmetry": 0.42, "Vzz_axis": "at 43° to its shortest bond (to Am)", "isotope": "127I", "quadrupole_coupling_size_MHz": 112, "highest_NQR_line_MHz": 32.4}}}, "ground_state": {"method": "r²SCAN", "program": "dft", "energy_above_hull_meV_per_atom": 0, "magnetic_order": "ferromagnetic"}, "notes_on_the_results": {"notes": ["In 10²¹ V/m², Vzz comes out as +40.3 (asymmetry 0.76) at Am1 and −33.8 (asymmetry 0.79) at Am2. That isn't given as a value, since the f shell may be partly filled, and this calculation can't be relied on for which of its orbitals are filled.", "By Löwdin's projections, I's p orbital along the axis of Vzz holds 1.70 electrons, and the two across it 1.74 each on average. These counts move charge from anions to cations, so they compare only between sites with like neighbours, and to about 0.03 electron. In our tests an imbalance of under 0.2 electron followed the gradient poorly.", "At O1 and O2, a coarser mesh of k-points may change the gradient by up to a quarter, or by 0.04 × 10²¹ V/m² where it is small.", "The remaining notes are on the crystal's structure and ground state.", "Spin–orbit coupling takes the ground state's density of states at the Fermi level from 0.41 to 0.94 per eV per atom. So large a change may come from a sharp peak, and is then unreliable."]}, "run_times": {"this_property": ["r²SCAN single point with electric field gradients, 2 runs (10 atoms, spin-polarised): 2.5 min (1,920 k-points) and 3.7 min (864 k-points) on 16 vCPUs.", "r²SCAN single point (10 atoms, 450 k-points, spin-polarised): 83 s on 16 vCPUs (Intel Xeon).", "Together these used 2.0 vCPU-hours."]}}